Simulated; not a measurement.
{"series": "interstitial O in a stack of amorphous SiO₂ on amorphous InGaZnO₄ (model 2), by its depth at interface 2, amorphous InGaZnO₄ over amorphous SiO₂", "what_changes": "its depth, and with it the local bonds and strain, and the potential of any built-in field, which in a glass is an accident of this small cell", "about": "These values are gathered from the members' own records, and the series may have further members that aren't given here. A pair of members is compared in the methods that have both. The methods disagree on it if two put it in opposite orders, each by more than any stated margin, and it's otherwise too close to tell if one is within that margin. Signs are counted likewise. A percentage is null where the mean size is within the margin. Agreement between methods doesn't show that they're right.", "quantities": [{"quantity": "the formation energy of charge 0, in eV, with atoms exchanged with their elements"}, {"quantity": "the formation energy of charge +1, in eV, with atoms exchanged with their elements and the Fermi level at the valence edge of amorphous InGaZnO₄"}, {"quantity": "the level +1/0, in eV over the valence edge of amorphous InGaZnO₄", "methods_and_checks": ["Plane-wave PAW DFT, with waves that fade out about a cutoff of 510 eV and end at 561, the one k-point (¼, ¼, ¼) and 0.01 eV of Gaussian smearing. The meta-GGA r²SCAN and the screened hybrid HSE06 each relaxed all the atoms, at a fixed lattice. Each cell is a periodic stack of 200 to 350 atoms or so, and a charge's images are corrected for in a model of layered dielectrics. Each charge has the lowest form that a search found near that site with the charge kept at the defect. Where a level lies outside the stack's gap, one of its charges is only metastable, and may lie several eV over a form that gives its carrier to the bands. A layer's band edges are calculated apart, in the same functional on a k-mesh, and lined up by the potential at its inner atoms. They are the bulk material's, and lack a thin layer's confinement, though a monolayer's are those of the lone sheet. A crystal's have r²SCAN's shift from spin–orbit coupling, which nothing else has, and a glass's lie in the tails of its bands. Against 10 measured levels of dangling bonds at Si and SiC under SiO₂, HSE06 was 0.58 eV off on average (28% of the gap). That failed our check, as it did no better between like cases than predicting no change. On Si its +1/0 levels were on average 0.31 eV too low (28%), and its 0/−1 levels 0.13 eV too high (12%). On SiC those of a C adatom over a second-layer C, which may not be the measured centre, were 2.01 eV too high (62%). Against 46 measured levels of main-group defects in bulk crystals, placed in the middle of such stacks' channels, HSE06 gave a value for 43, and was 0.13 eV off on average (7% of the gap). That missed our marks, but beat predicting no change between like cases. Against 24 measured levels of transition metals placed likewise, HSE06 was 0.18 eV off on average (13% of the gap). That passed our check. Against 9 measured levels in insulators, which are less surely assigned, HSE06 gave a value for 7, and was 0.54 eV off on average (8% of the insulator's calculated gap), mostly too low. That missed our marks, but beat predicting no change between like cases. Against 36 measured valence offsets at insulators, HSE06 was 0.73 eV off on average (36% of their size), mostly too low. That missed our marks, but beat predicting no change between like cases. HSE06's isotropic hyperfine couplings were a median of 22% from 9 measured ones. That missed our marks, but beat predicting no change between like cases."], "members": [{"member": "in charge +1, 2.2 Å into the amorphous SiO₂ from interface 2, amorphous InGaZnO₄ over amorphous SiO₂; in charge 0, 1.9 Å into the amorphous SiO₂ from interface 2, amorphous InGaZnO₄ over amorphous SiO₂ (started beside O100)", "note": "In HSE06 these atoms have left their sites in the clean stack, by up to 1.9 Å: in charge −1 and −2, In21. The energies and levels of such a charge include that rearrangement. In HSE06's charge −1 and −2 the added atom has pushed one of the stack's own over 2 Å away. The place given is the added atom's, and the trap may lie several Å from it. A cell of twice the area moves HSE06's energy of charge −1 by +0.17 eV, so the values aren't converged to better than that. In HSE06's charge −2 the atoms that have moved or rebonded reach nearly or right across the cell, so that form may need its own periodic images. ", "HSE06": 1.4, "HISS": 2.0, "TASK": 0.64, "r²SCAN": 0.42}, {"member": "in charge +1, 1.1 Å into the amorphous SiO₂ from interface 2, amorphous InGaZnO₄ over amorphous SiO₂; in charge 0, 0.4 Å into the amorphous SiO₂ from interface 2, amorphous InGaZnO₄ over amorphous SiO₂ (started beside O176)", "note": "In HSE06 these atoms have left their sites in the clean stack, by up to 1.9 Å: in charge −1, O137. The energies and levels of such a charge include that rearrangement. In HSE06's charge −2 the added atom has pushed one of the stack's own over 2 Å away. The place given is the added atom's, and the trap may lie several Å from it. In HSE06's charge −2 the atoms that have moved or rebonded reach nearly or right across the cell, so that form may need its own periodic images. ", "HSE06": 1.29, "HISS": 1.73, "TASK": 0.26, "r²SCAN": 0.42}, {"member": "in charge +1, 1.5 Å into the amorphous InGaZnO₄ from interface 2, amorphous InGaZnO₄ over amorphous SiO₂; in charge 0, 1.1 Å into the amorphous SiO₂ from interface 2, amorphous InGaZnO₄ over amorphous SiO₂ (started beside O101)", "note": "In HSE06 these atoms have left their sites in the clean stack, by up to 1.8 Å: in charge −2, O101. The energies and levels of such a charge include that rearrangement. In charge 0 and −2 the atoms ended in different forms in HSE06 and r²SCAN, so part of their difference is one of structure. In HSE06's charge −1 and −2 the stack has rebonded well beyond the defect, and an atom over 5 Å away has moved by over 1 Å. Its energy and levels include that rearrangement. In HSE06's charge 0, −1 and −2 the added atom has displaced one of the stack's own, which leaves O74 or O101 as the interstitial. A cell of twice the area moves HSE06's energy of charge −1 by +0.24 eV, so the values aren't converged to better than that. In a cell of twice the area, charge −1 relaxed to other bonds, which is part of its change there.", "HSE06": 1.22, "HISS": 1.74, "TASK": 0.3, "r²SCAN": 0.37}, {"member": "in charge +1, 2.6 Å into the amorphous InGaZnO₄ from interface 2, amorphous InGaZnO₄ over amorphous SiO₂; in charge 0, 5.2 Å into the amorphous InGaZnO₄ from interface 2, amorphous InGaZnO₄ over amorphous SiO₂ (started beside O70)", "note": "In charge +1 the atoms ended in different forms in HSE06 and r²SCAN, so part of their difference is one of structure. In HSE06's charge 0 the added atom has displaced one of the stack's own, which leaves O70 as the interstitial. ", "HSE06": 1.15, "HISS": 1.65, "TASK": 0.23, "r²SCAN": 0.22}, {"member": "in charge +1, 4.1 Å into the amorphous InGaZnO₄ from interface 2, amorphous InGaZnO₄ over amorphous SiO₂; in charge 0, 4.0 Å into the amorphous InGaZnO₄ from interface 2, amorphous InGaZnO₄ over amorphous SiO₂ (started beside O68)", "note": "In charge −1 the atoms ended in different forms in HSE06 and r²SCAN, so part of their difference is one of structure. In HSE06's charge +2, +1, 0, −1 and −2 the added atom has displaced one of the stack's own, which leaves O227 as the interstitial. The place given is that one's, but the near atoms are centred on the added atom. In HSE06's charge −1 the atoms that have moved or rebonded reach nearly or right across the cell, so that form may need its own periodic images. ", "HSE06": 1.15, "HISS": 1.64, "TASK": 0.12, "r²SCAN": 0.23}, {"member": "in charge +1, 4.1 Å into the amorphous InGaZnO₄ from interface 2, amorphous InGaZnO₄ over amorphous SiO₂; in charge 0, 4.0 Å into the amorphous InGaZnO₄ from interface 2, amorphous InGaZnO₄ over amorphous SiO₂ (started beside O227)", "note": "In charge −1 the atoms ended in different forms in HSE06 and r²SCAN, so part of their difference is one of structure. In HSE06's charge +1, 0, −1 and −2 the added atom has displaced one of the stack's own, which leaves O227 as the interstitial. The place given is that one's, but the near atoms are centred on the added atom. In HSE06's charge −1 the atoms that have moved or rebonded reach nearly or right across the cell, so that form may need its own periodic images. ", "HSE06": 1.16, "HISS": 1.64, "TASK": 0.13, "r²SCAN": 0.23}, {"member": "in charge +1, 6.5 Å into the amorphous InGaZnO₄ from interface 2, amorphous InGaZnO₄ over amorphous SiO₂; in charge 0, 6.3 Å into the amorphous InGaZnO₄ from interface 2, amorphous InGaZnO₄ over amorphous SiO₂ (started beside O65)", "note": "In charge +1 the atoms ended in different forms in HSE06 and r²SCAN, so part of their difference is one of structure. In HSE06's charge +2 two separate pairs of anions have bonded to each other (O85–O228 and O105–O238). A neutral interstitial makes one such peroxide, and the second takes the two holes. A level that makes it may be the stack's own, and the search reaches it beside only some defects. In HSE06's charge −1 and −2 the added atom has displaced one of the stack's own, which leaves O137 as the interstitial. In HSE06's charge 0 the added atom has pushed one of the stack's own over 2 Å away. The place given is the added atom's, and the trap may lie several Å from it. In HSE06's charge −2 the atoms that have moved or rebonded reach nearly or right across the cell, so that form may need its own periodic images. ", "HSE06": 1.05, "HISS": 1.57, "TASK": 0.1}]}, {"quantity": "the level 0/−2, in eV over the valence edge of amorphous InGaZnO₄", "methods_and_checks": ["Plane-wave PAW DFT, with waves that fade out about a cutoff of 510 eV and end at 561, the one k-point (¼, ¼, ¼) and 0.01 eV of Gaussian smearing. The meta-GGA r²SCAN and the screened hybrid HSE06 each relaxed all the atoms, at a fixed lattice. Each cell is a periodic stack of 200 to 350 atoms or so, and a charge's images are corrected for in a model of layered dielectrics. Each charge has the lowest form that a search found near that site with the charge kept at the defect. Where a level lies outside the stack's gap, one of its charges is only metastable, and may lie several eV over a form that gives its carrier to the bands. A layer's band edges are calculated apart, in the same functional on a k-mesh, and lined up by the potential at its inner atoms. They are the bulk material's, and lack a thin layer's confinement, though a monolayer's are those of the lone sheet. A crystal's have r²SCAN's shift from spin–orbit coupling, which nothing else has, and a glass's lie in the tails of its bands. Against 10 measured levels of dangling bonds at Si and SiC under SiO₂, HSE06 was 0.58 eV off on average (28% of the gap). That failed our check, as it did no better between like cases than predicting no change. On Si its +1/0 levels were on average 0.31 eV too low (28%), and its 0/−1 levels 0.13 eV too high (12%). On SiC those of a C adatom over a second-layer C, which may not be the measured centre, were 2.01 eV too high (62%). Against 46 measured levels of main-group defects in bulk crystals, placed in the middle of such stacks' channels, HSE06 gave a value for 43, and was 0.13 eV off on average (7% of the gap). That missed our marks, but beat predicting no change between like cases. Against 24 measured levels of transition metals placed likewise, HSE06 was 0.18 eV off on average (13% of the gap). That passed our check. Against 9 measured levels in insulators, which are less surely assigned, HSE06 gave a value for 7, and was 0.54 eV off on average (8% of the insulator's calculated gap), mostly too low. That missed our marks, but beat predicting no change between like cases. Against 36 measured valence offsets at insulators, HSE06 was 0.73 eV off on average (36% of their size), mostly too low. That missed our marks, but beat predicting no change between like cases. HSE06's isotropic hyperfine couplings were a median of 22% from 9 measured ones. That missed our marks, but beat predicting no change between like cases."], "members": [{"member": "in charge 0, 1.9 Å into the amorphous SiO₂ from interface 2, amorphous InGaZnO₄ over amorphous SiO₂; in charge −2, 1.9 Å into the amorphous SiO₂ from interface 2, amorphous InGaZnO₄ over amorphous SiO₂ (started beside O100)", "note": "In HSE06 these atoms have left their sites in the clean stack, by up to 1.9 Å: in charge −1 and −2, In21. The energies and levels of such a charge include that rearrangement. In HSE06's charge −1 and −2 the added atom has pushed one of the stack's own over 2 Å away. The place given is the added atom's, and the trap may lie several Å from it. A cell of twice the area moves HSE06's energy of charge −1 by +0.17 eV, so the values aren't converged to better than that. In HSE06's charge −2 the atoms that have moved or rebonded reach nearly or right across the cell, so that form may need its own periodic images. ", "HSE06": 1.6, "HISS": 1.92, "TASK": 0.46, "r²SCAN": 0.73}, {"member": "in charge 0, 1.1 Å into the amorphous SiO₂ from interface 2, amorphous InGaZnO₄ over amorphous SiO₂; in charge −2, 0.9 Å into the amorphous SiO₂ from interface 2, amorphous InGaZnO₄ over amorphous SiO₂ (started beside O101)", "note": "In HSE06 these atoms have left their sites in the clean stack, by up to 1.8 Å: in charge −2, O101. The energies and levels of such a charge include that rearrangement. In charge 0 and −2 the atoms ended in different forms in HSE06 and r²SCAN, so part of their difference is one of structure. In HSE06's charge −1 and −2 the stack has rebonded well beyond the defect, and an atom over 5 Å away has moved by over 1 Å. Its energy and levels include that rearrangement. In HSE06's charge 0, −1 and −2 the added atom has displaced one of the stack's own, which leaves O74 or O101 as the interstitial. A cell of twice the area moves HSE06's energy of charge −1 by +0.24 eV, so the values aren't converged to better than that. In a cell of twice the area, charge −1 relaxed to other bonds, which is part of its change there.", "r²SCAN": 0.89}, {"member": "in charge 0, 5.2 Å into the amorphous InGaZnO₄ from interface 2, amorphous InGaZnO₄ over amorphous SiO₂; in charge −2, 0.2 Å into the amorphous InGaZnO₄ from interface 2, amorphous InGaZnO₄ over amorphous SiO₂ (started beside O70)", "note": "In charge +1 the atoms ended in different forms in HSE06 and r²SCAN, so part of their difference is one of structure. In HSE06's charge 0 the added atom has displaced one of the stack's own, which leaves O70 as the interstitial. ", "HSE06": 1.59, "HISS": 2.09, "TASK": 0.33, "r²SCAN": 0.7}, {"member": "in charge 0, 6.3 Å into the amorphous InGaZnO₄ from interface 2, amorphous InGaZnO₄ over amorphous SiO₂; in charge −2, 0.7 Å into the amorphous InGaZnO₄ from interface 2, amorphous InGaZnO₄ over amorphous SiO₂ (started beside O65)", "note": "In charge +1 the atoms ended in different forms in HSE06 and r²SCAN, so part of their difference is one of structure. In HSE06's charge +2 two separate pairs of anions have bonded to each other (O85–O228 and O105–O238). A neutral interstitial makes one such peroxide, and the second takes the two holes. A level that makes it may be the stack's own, and the search reaches it beside only some defects. In HSE06's charge −1 and −2 the added atom has displaced one of the stack's own, which leaves O137 as the interstitial. In HSE06's charge 0 the added atom has pushed one of the stack's own over 2 Å away. The place given is the added atom's, and the trap may lie several Å from it. In HSE06's charge −2 the atoms that have moved or rebonded reach nearly or right across the cell, so that form may need its own periodic images. ", "HSE06": 1.73, "HISS": 2.24, "TASK": 0.7, "r²SCAN": 0.85}, {"member": "in charge 0, 4.0 Å into the amorphous InGaZnO₄ from interface 2, amorphous InGaZnO₄ over amorphous SiO₂; in charge −2, 3.3 Å into the amorphous InGaZnO₄ from interface 2, amorphous InGaZnO₄ over amorphous SiO₂ (started beside O227)", "note": "In charge −1 the atoms ended in different forms in HSE06 and r²SCAN, so part of their difference is one of structure. In HSE06's charge +1, 0, −1 and −2 the added atom has displaced one of the stack's own, which leaves O227 as the interstitial. The place given is that one's, but the near atoms are centred on the added atom. In HSE06's charge −1 the atoms that have moved or rebonded reach nearly or right across the cell, so that form may need its own periodic images. ", "HSE06": 2.05, "HISS": 2.55, "TASK": 0.97, "r²SCAN": 1.13}, {"member": "in charge 0, 4.0 Å into the amorphous InGaZnO₄ from interface 2, amorphous InGaZnO₄ over amorphous SiO₂; in charge −2, 3.3 Å into the amorphous InGaZnO₄ from interface 2, amorphous InGaZnO₄ over amorphous SiO₂ (started beside O68)", "note": "In charge −1 the atoms ended in different forms in HSE06 and r²SCAN, so part of their difference is one of structure. In HSE06's charge +2, +1, 0, −1 and −2 the added atom has displaced one of the stack's own, which leaves O227 as the interstitial. The place given is that one's, but the near atoms are centred on the added atom. In HSE06's charge −1 the atoms that have moved or rebonded reach nearly or right across the cell, so that form may need its own periodic images. ", "HSE06": 2.05, "HISS": 2.56, "TASK": 0.97, "r²SCAN": 1.13}]}, {"quantity": "the formation energy of charge −2, in eV, with atoms exchanged with their elements and the Fermi level at the valence edge of amorphous InGaZnO₄"}, {"quantity": "the level 0/−1, in eV over the valence edge of amorphous InGaZnO₄", "methods_and_checks": ["Plane-wave PAW DFT, with waves that fade out about a cutoff of 510 eV and end at 561, the one k-point (¼, ¼, ¼) and 0.01 eV of Gaussian smearing. The meta-GGA r²SCAN and the screened hybrid HSE06 each relaxed all the atoms, at a fixed lattice. Each cell is a periodic stack of 200 to 350 atoms or so, and a charge's images are corrected for in a model of layered dielectrics. Each charge has the lowest form that a search found near that site with the charge kept at the defect. Where a level lies outside the stack's gap, one of its charges is only metastable, and may lie several eV over a form that gives its carrier to the bands. A layer's band edges are calculated apart, in the same functional on a k-mesh, and lined up by the potential at its inner atoms. They are the bulk material's, and lack a thin layer's confinement, though a monolayer's are those of the lone sheet. A crystal's have r²SCAN's shift from spin–orbit coupling, which nothing else has, and a glass's lie in the tails of its bands. Against 10 measured levels of dangling bonds at Si and SiC under SiO₂, HSE06 was 0.58 eV off on average (28% of the gap). That failed our check, as it did no better between like cases than predicting no change. On Si its +1/0 levels were on average 0.31 eV too low (28%), and its 0/−1 levels 0.13 eV too high (12%). On SiC those of a C adatom over a second-layer C, which may not be the measured centre, were 2.01 eV too high (62%). Against 46 measured levels of main-group defects in bulk crystals, placed in the middle of such stacks' channels, HSE06 gave a value for 43, and was 0.13 eV off on average (7% of the gap). That missed our marks, but beat predicting no change between like cases. Against 24 measured levels of transition metals placed likewise, HSE06 was 0.18 eV off on average (13% of the gap). That passed our check. Against 9 measured levels in insulators, which are less surely assigned, HSE06 gave a value for 7, and was 0.54 eV off on average (8% of the insulator's calculated gap), mostly too low. That missed our marks, but beat predicting no change between like cases. Against 36 measured valence offsets at insulators, HSE06 was 0.73 eV off on average (36% of their size), mostly too low. That missed our marks, but beat predicting no change between like cases. HSE06's isotropic hyperfine couplings were a median of 22% from 9 measured ones. That missed our marks, but beat predicting no change between like cases."], "members": [{"member": "in charge 0, 1.9 Å into the amorphous SiO₂ from interface 2, amorphous InGaZnO₄ over amorphous SiO₂; in charge −1, 1.8 Å into the amorphous SiO₂ from interface 2, amorphous InGaZnO₄ over amorphous SiO₂ (started beside O100)", "note": "In HSE06 these two charges are never the lowest together. In HSE06 these atoms have left their sites in the clean stack, by up to 1.9 Å: in charge −1 and −2, In21. The energies and levels of such a charge include that rearrangement. In HSE06's charge −1 and −2 the added atom has pushed one of the stack's own over 2 Å away. The place given is the added atom's, and the trap may lie several Å from it. A cell of twice the area moves HSE06's energy of charge −1 by +0.17 eV, so the values aren't converged to better than that. In HSE06's charge −2 the atoms that have moved or rebonded reach nearly or right across the cell, so that form may need its own periodic images. ", "HSE06": 2.07, "HISS": 2.23}, {"member": "in charge 0, 1.1 Å into the amorphous SiO₂ from interface 2, amorphous InGaZnO₄ over amorphous SiO₂; in charge −1, 0.8 Å into the amorphous SiO₂ from interface 2, amorphous InGaZnO₄ over amorphous SiO₂ (started beside O101)", "note": "In HSE06 these two charges are never the lowest together. In HSE06 these atoms have left their sites in the clean stack, by up to 1.8 Å: in charge −2, O101. The energies and levels of such a charge include that rearrangement. In charge 0 and −2 the atoms ended in different forms in HSE06 and r²SCAN, so part of their difference is one of structure. In HSE06's charge −1 and −2 the stack has rebonded well beyond the defect, and an atom over 5 Å away has moved by over 1 Å. Its energy and levels include that rearrangement. In HSE06's charge 0, −1 and −2 the added atom has displaced one of the stack's own, which leaves O74 or O101 as the interstitial. A cell of twice the area moves HSE06's energy of charge −1 by +0.24 eV, so the values aren't converged to better than that. In a cell of twice the area, charge −1 relaxed to other bonds, which is part of its change there.", "HSE06": 2.37}, {"member": "in charge 0, 0.4 Å into the amorphous SiO₂ from interface 2, amorphous InGaZnO₄ over amorphous SiO₂; in charge −1, 0.3 Å into the amorphous SiO₂ from interface 2, amorphous InGaZnO₄ over amorphous SiO₂ (started beside O176)", "note": "In HSE06 these atoms have left their sites in the clean stack, by up to 1.9 Å: in charge −1, O137. The energies and levels of such a charge include that rearrangement. In HSE06's charge −2 the added atom has pushed one of the stack's own over 2 Å away. The place given is the added atom's, and the trap may lie several Å from it. In HSE06's charge −2 the atoms that have moved or rebonded reach nearly or right across the cell, so that form may need its own periodic images. ", "HSE06": 1.5, "HISS": 1.94, "TASK": 0.04, "r²SCAN": 0.46}, {"member": "in charge 0, 5.2 Å into the amorphous InGaZnO₄ from interface 2, amorphous InGaZnO₄ over amorphous SiO₂; in charge −1, 0.7 Å into the amorphous InGaZnO₄ from interface 2, amorphous InGaZnO₄ over amorphous SiO₂ (started beside O70)", "note": "In HSE06 these two charges are never the lowest together. In charge +1 the atoms ended in different forms in HSE06 and r²SCAN, so part of their difference is one of structure. In HSE06's charge 0 the added atom has displaced one of the stack's own, which leaves O70 as the interstitial. ", "HSE06": 1.76, "HISS": 2.16, "TASK": 0.3, "r²SCAN": 0.79}, {"member": "in charge 0, 4.0 Å into the amorphous InGaZnO₄ from interface 2, amorphous InGaZnO₄ over amorphous SiO₂; in charge −1, 2.7 Å into the amorphous InGaZnO₄ from interface 2, amorphous InGaZnO₄ over amorphous SiO₂ (started beside O227)", "note": "In HSE06 these two charges are never the lowest together. In charge −1 the atoms ended in different forms in HSE06 and r²SCAN, so part of their difference is one of structure. In HSE06's charge +1, 0, −1 and −2 the added atom has displaced one of the stack's own, which leaves O227 as the interstitial. The place given is that one's, but the near atoms are centred on the added atom. In HSE06's charge −1 the atoms that have moved or rebonded reach nearly or right across the cell, so that form may need its own periodic images. ", "HSE06": 2.34, "TASK": 1.36, "r²SCAN": 1.57}, {"member": "in charge 0, 4.0 Å into the amorphous InGaZnO₄ from interface 2, amorphous InGaZnO₄ over amorphous SiO₂; in charge −1, 2.8 Å into the amorphous InGaZnO₄ from interface 2, amorphous InGaZnO₄ over amorphous SiO₂ (started beside O68)", "note": "In HSE06 these two charges are never the lowest together. In charge −1 the atoms ended in different forms in HSE06 and r²SCAN, so part of their difference is one of structure. In HSE06's charge +2, +1, 0, −1 and −2 the added atom has displaced one of the stack's own, which leaves O227 as the interstitial. The place given is that one's, but the near atoms are centred on the added atom. In HSE06's charge −1 the atoms that have moved or rebonded reach nearly or right across the cell, so that form may need its own periodic images. ", "HSE06": 2.34, "TASK": 1.36, "r²SCAN": 1.57}, {"member": "in charge 0, 6.3 Å into the amorphous InGaZnO₄ from interface 2, amorphous InGaZnO₄ over amorphous SiO₂; in charge −1, 0.6 Å into the amorphous InGaZnO₄ from interface 2, amorphous InGaZnO₄ over amorphous SiO₂ (started beside O65)", "note": "In HSE06 these two charges are never the lowest together. In charge +1 the atoms ended in different forms in HSE06 and r²SCAN, so part of their difference is one of structure. In HSE06's charge +2 two separate pairs of anions have bonded to each other (O85–O228 and O105–O238). A neutral interstitial makes one such peroxide, and the second takes the two holes. A level that makes it may be the stack's own, and the search reaches it beside only some defects. In HSE06's charge −1 and −2 the added atom has displaced one of the stack's own, which leaves O137 as the interstitial. In HSE06's charge 0 the added atom has pushed one of the stack's own over 2 Å away. The place given is the added atom's, and the trap may lie several Å from it. In HSE06's charge −2 the atoms that have moved or rebonded reach nearly or right across the cell, so that form may need its own periodic images. ", "HSE06": 2.09, "HISS": 2.75, "TASK": 0.81}]}, {"quantity": "the level −1/−2, in eV over the valence edge of amorphous InGaZnO₄", "methods_and_checks": ["Plane-wave PAW DFT, with waves that fade out about a cutoff of 510 eV and end at 561, the one k-point (¼, ¼, ¼) and 0.01 eV of Gaussian smearing. The meta-GGA r²SCAN and the screened hybrid HSE06 each relaxed all the atoms, at a fixed lattice. Each cell is a periodic stack of 200 to 350 atoms or so, and a charge's images are corrected for in a model of layered dielectrics. Each charge has the lowest form that a search found near that site with the charge kept at the defect. Where a level lies outside the stack's gap, one of its charges is only metastable, and may lie several eV over a form that gives its carrier to the bands. A layer's band edges are calculated apart, in the same functional on a k-mesh, and lined up by the potential at its inner atoms. They are the bulk material's, and lack a thin layer's confinement, though a monolayer's are those of the lone sheet. A crystal's have r²SCAN's shift from spin–orbit coupling, which nothing else has, and a glass's lie in the tails of its bands. Against 10 measured levels of dangling bonds at Si and SiC under SiO₂, HSE06 was 0.58 eV off on average (28% of the gap). That failed our check, as it did no better between like cases than predicting no change. On Si its +1/0 levels were on average 0.31 eV too low (28%), and its 0/−1 levels 0.13 eV too high (12%). On SiC those of a C adatom over a second-layer C, which may not be the measured centre, were 2.01 eV too high (62%). Against 46 measured levels of main-group defects in bulk crystals, placed in the middle of such stacks' channels, HSE06 gave a value for 43, and was 0.13 eV off on average (7% of the gap). That missed our marks, but beat predicting no change between like cases. Against 24 measured levels of transition metals placed likewise, HSE06 was 0.18 eV off on average (13% of the gap). That passed our check. Against 9 measured levels in insulators, which are less surely assigned, HSE06 gave a value for 7, and was 0.54 eV off on average (8% of the insulator's calculated gap), mostly too low. That missed our marks, but beat predicting no change between like cases. Against 36 measured valence offsets at insulators, HSE06 was 0.73 eV off on average (36% of their size), mostly too low. That missed our marks, but beat predicting no change between like cases. HSE06's isotropic hyperfine couplings were a median of 22% from 9 measured ones. That missed our marks, but beat predicting no change between like cases."], "members": [{"member": "in charge −1, 1.8 Å into the amorphous SiO₂ from interface 2, amorphous InGaZnO₄ over amorphous SiO₂; in charge −2, 1.9 Å into the amorphous SiO₂ from interface 2, amorphous InGaZnO₄ over amorphous SiO₂ (started beside O100)", "note": "In HSE06 these two charges are never the lowest together. In HSE06 these atoms have left their sites in the clean stack, by up to 1.9 Å: in charge −1 and −2, In21. The energies and levels of such a charge include that rearrangement. In HSE06's charge −1 and −2 the added atom has pushed one of the stack's own over 2 Å away. The place given is the added atom's, and the trap may lie several Å from it. A cell of twice the area moves HSE06's energy of charge −1 by +0.17 eV, so the values aren't converged to better than that. In HSE06's charge −2 the atoms that have moved or rebonded reach nearly or right across the cell, so that form may need its own periodic images. ", "HSE06": 1.12, "HISS": 1.6, "r²SCAN": 0.35}, {"member": "in charge −1, 0.8 Å into the amorphous SiO₂ from interface 2, amorphous InGaZnO₄ over amorphous SiO₂; in charge −2, 0.9 Å into the amorphous SiO₂ from interface 2, amorphous InGaZnO₄ over amorphous SiO₂ (started beside O101)", "note": "In HSE06 these two charges are never the lowest together. In HSE06 these atoms have left their sites in the clean stack, by up to 1.8 Å: in charge −2, O101. The energies and levels of such a charge include that rearrangement. In charge 0 and −2 the atoms ended in different forms in HSE06 and r²SCAN, so part of their difference is one of structure. In HSE06's charge −1 and −2 the stack has rebonded well beyond the defect, and an atom over 5 Å away has moved by over 1 Å. Its energy and levels include that rearrangement. In HSE06's charge 0, −1 and −2 the added atom has displaced one of the stack's own, which leaves O74 or O101 as the interstitial. A cell of twice the area moves HSE06's energy of charge −1 by +0.24 eV, so the values aren't converged to better than that. In a cell of twice the area, charge −1 relaxed to other bonds, which is part of its change there.", "TASK": 0.02}, {"member": "in charge −1, 0.3 Å into the amorphous SiO₂ from interface 2, amorphous InGaZnO₄ over amorphous SiO₂; in charge −2, 0.1 Å into the amorphous InGaZnO₄ from interface 2, amorphous InGaZnO₄ over amorphous SiO₂ (started beside O176)", "note": "In HSE06 these atoms have left their sites in the clean stack, by up to 1.9 Å: in charge −1, O137. The energies and levels of such a charge include that rearrangement. In HSE06's charge −2 the added atom has pushed one of the stack's own over 2 Å away. The place given is the added atom's, and the trap may lie several Å from it. In HSE06's charge −2 the atoms that have moved or rebonded reach nearly or right across the cell, so that form may need its own periodic images. ", "HSE06": 1.74, "HISS": 2.33, "r²SCAN": 0.94}, {"member": "in charge −1, 0.7 Å into the amorphous InGaZnO₄ from interface 2, amorphous InGaZnO₄ over amorphous SiO₂; in charge −2, 0.2 Å into the amorphous InGaZnO₄ from interface 2, amorphous InGaZnO₄ over amorphous SiO₂ (started beside O70)", "note": "In HSE06 these two charges are never the lowest together. In charge +1 the atoms ended in different forms in HSE06 and r²SCAN, so part of their difference is one of structure. In HSE06's charge 0 the added atom has displaced one of the stack's own, which leaves O70 as the interstitial. ", "HSE06": 1.43, "HISS": 2.01, "TASK": 0.36, "r²SCAN": 0.61}, {"member": "in charge −1, 0.6 Å into the amorphous InGaZnO₄ from interface 2, amorphous InGaZnO₄ over amorphous SiO₂; in charge −2, 0.7 Å into the amorphous InGaZnO₄ from interface 2, amorphous InGaZnO₄ over amorphous SiO₂ (started beside O65)", "note": "In HSE06 these two charges are never the lowest together. In charge +1 the atoms ended in different forms in HSE06 and r²SCAN, so part of their difference is one of structure. In HSE06's charge +2 two separate pairs of anions have bonded to each other (O85–O228 and O105–O238). A neutral interstitial makes one such peroxide, and the second takes the two holes. A level that makes it may be the stack's own, and the search reaches it beside only some defects. In HSE06's charge −1 and −2 the added atom has displaced one of the stack's own, which leaves O137 as the interstitial. In HSE06's charge 0 the added atom has pushed one of the stack's own over 2 Å away. The place given is the added atom's, and the trap may lie several Å from it. In HSE06's charge −2 the atoms that have moved or rebonded reach nearly or right across the cell, so that form may need its own periodic images. ", "HSE06": 1.37, "HISS": 1.74, "TASK": 0.59}, {"member": "in charge −1, 2.7 Å into the amorphous InGaZnO₄ from interface 2, amorphous InGaZnO₄ over amorphous SiO₂; in charge −2, 3.3 Å into the amorphous InGaZnO₄ from interface 2, amorphous InGaZnO₄ over amorphous SiO₂ (started beside O227)", "note": "In HSE06 these two charges are never the lowest together. In charge −1 the atoms ended in different forms in HSE06 and r²SCAN, so part of their difference is one of structure. In HSE06's charge +1, 0, −1 and −2 the added atom has displaced one of the stack's own, which leaves O227 as the interstitial. The place given is that one's, but the near atoms are centred on the added atom. In HSE06's charge −1 the atoms that have moved or rebonded reach nearly or right across the cell, so that form may need its own periodic images. ", "HSE06": 1.76, "HISS": 2.32, "TASK": 0.57, "r²SCAN": 0.7}, {"member": "in charge −1, 2.8 Å into the amorphous InGaZnO₄ from interface 2, amorphous InGaZnO₄ over amorphous SiO₂; in charge −2, 3.3 Å into the amorphous InGaZnO₄ from interface 2, amorphous InGaZnO₄ over amorphous SiO₂ (started beside O68)", "note": "In HSE06 these two charges are never the lowest together. In charge −1 the atoms ended in different forms in HSE06 and r²SCAN, so part of their difference is one of structure. In HSE06's charge +2, +1, 0, −1 and −2 the added atom has displaced one of the stack's own, which leaves O227 as the interstitial. The place given is that one's, but the near atoms are centred on the added atom. In HSE06's charge −1 the atoms that have moved or rebonded reach nearly or right across the cell, so that form may need its own periodic images. ", "HSE06": 1.76, "HISS": 2.32, "TASK": 0.57, "r²SCAN": 0.69}]}, {"quantity": "the formation energy of charge −1, in eV, with atoms exchanged with their elements and the Fermi level at the valence edge of amorphous InGaZnO₄"}, {"quantity": "the level +2/+1, in eV over the valence edge of amorphous InGaZnO₄", "methods_and_checks": ["Plane-wave PAW DFT, with waves that fade out about a cutoff of 510 eV and end at 561, the one k-point (¼, ¼, ¼) and 0.01 eV of Gaussian smearing. The meta-GGA r²SCAN and the screened hybrid HSE06 each relaxed all the atoms, at a fixed lattice. Each cell is a periodic stack of 200 to 350 atoms or so, and a charge's images are corrected for in a model of layered dielectrics. Each charge has the lowest form that a search found near that site with the charge kept at the defect. Where a level lies outside the stack's gap, one of its charges is only metastable, and may lie several eV over a form that gives its carrier to the bands. A layer's band edges are calculated apart, in the same functional on a k-mesh, and lined up by the potential at its inner atoms. They are the bulk material's, and lack a thin layer's confinement, though a monolayer's are those of the lone sheet. A crystal's have r²SCAN's shift from spin–orbit coupling, which nothing else has, and a glass's lie in the tails of its bands. Against 10 measured levels of dangling bonds at Si and SiC under SiO₂, HSE06 was 0.58 eV off on average (28% of the gap). That failed our check, as it did no better between like cases than predicting no change. On Si its +1/0 levels were on average 0.31 eV too low (28%), and its 0/−1 levels 0.13 eV too high (12%). On SiC those of a C adatom over a second-layer C, which may not be the measured centre, were 2.01 eV too high (62%). Against 46 measured levels of main-group defects in bulk crystals, placed in the middle of such stacks' channels, HSE06 gave a value for 43, and was 0.13 eV off on average (7% of the gap). That missed our marks, but beat predicting no change between like cases. Against 24 measured levels of transition metals placed likewise, HSE06 was 0.18 eV off on average (13% of the gap). That passed our check. Against 9 measured levels in insulators, which are less surely assigned, HSE06 gave a value for 7, and was 0.54 eV off on average (8% of the insulator's calculated gap), mostly too low. That missed our marks, but beat predicting no change between like cases. Against 36 measured valence offsets at insulators, HSE06 was 0.73 eV off on average (36% of their size), mostly too low. That missed our marks, but beat predicting no change between like cases. HSE06's isotropic hyperfine couplings were a median of 22% from 9 measured ones. That missed our marks, but beat predicting no change between like cases."], "members": [{"member": "in charge +2, 0.7 Å into the amorphous SiO₂ from interface 2, amorphous InGaZnO₄ over amorphous SiO₂; in charge +1, 1.1 Å into the amorphous SiO₂ from interface 2, amorphous InGaZnO₄ over amorphous SiO₂ (started beside O176)", "note": "In HSE06 these atoms have left their sites in the clean stack, by up to 1.9 Å: in charge −1, O137. The energies and levels of such a charge include that rearrangement. In HSE06's charge −2 the added atom has pushed one of the stack's own over 2 Å away. The place given is the added atom's, and the trap may lie several Å from it. In HSE06's charge −2 the atoms that have moved or rebonded reach nearly or right across the cell, so that form may need its own periodic images. ", "HSE06": 1.26, "HISS": 1.74, "TASK": 0.0, "r²SCAN": 0.2}, {"member": "in charge +2, 2.3 Å into the amorphous InGaZnO₄ from interface 2, amorphous InGaZnO₄ over amorphous SiO₂; in charge +1, 2.6 Å into the amorphous InGaZnO₄ from interface 2, amorphous InGaZnO₄ over amorphous SiO₂ (started beside O70)", "note": "In charge +1 the atoms ended in different forms in HSE06 and r²SCAN, so part of their difference is one of structure. In HSE06's charge 0 the added atom has displaced one of the stack's own, which leaves O70 as the interstitial. ", "HSE06": 0.65, "HISS": 0.91, "TASK": -0.01, "r²SCAN": -0.13}, {"member": "in charge +2, 4.1 Å into the amorphous InGaZnO₄ from interface 2, amorphous InGaZnO₄ over amorphous SiO₂; in charge +1, 4.1 Å into the amorphous InGaZnO₄ from interface 2, amorphous InGaZnO₄ over amorphous SiO₂ (started beside O68)", "note": "In charge −1 the atoms ended in different forms in HSE06 and r²SCAN, so part of their difference is one of structure. In HSE06's charge +2, +1, 0, −1 and −2 the added atom has displaced one of the stack's own, which leaves O227 as the interstitial. The place given is that one's, but the near atoms are centred on the added atom. In HSE06's charge −1 the atoms that have moved or rebonded reach nearly or right across the cell, so that form may need its own periodic images. ", "HSE06": 0.4, "HISS": 0.89}, {"member": "in charge +2, 5.8 Å into the amorphous InGaZnO₄ from interface 2, amorphous InGaZnO₄ over amorphous SiO₂; in charge +1, 6.5 Å into the amorphous InGaZnO₄ from interface 2, amorphous InGaZnO₄ over amorphous SiO₂ (started beside O65)", "note": "In charge +1 the atoms ended in different forms in HSE06 and r²SCAN, so part of their difference is one of structure. In HSE06's charge +2 two separate pairs of anions have bonded to each other (O85–O228 and O105–O238). A neutral interstitial makes one such peroxide, and the second takes the two holes. A level that makes it may be the stack's own, and the search reaches it beside only some defects. In HSE06's charge −1 and −2 the added atom has displaced one of the stack's own, which leaves O137 as the interstitial. In HSE06's charge 0 the added atom has pushed one of the stack's own over 2 Å away. The place given is the added atom's, and the trap may lie several Å from it. In HSE06's charge −2 the atoms that have moved or rebonded reach nearly or right across the cell, so that form may need its own periodic images. ", "TASK": -0.6}]}, {"quantity": "the formation energy of charge +2, in eV, with atoms exchanged with their elements and the Fermi level at the valence edge of amorphous InGaZnO₄"}]}